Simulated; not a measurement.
{"property": "XPS core-level shifts at a defect", "host": "α-quartz SiO₂", "formula": "SiO2", "space_group": "P3_221", "defect": "a vacancy of O next to an interstitial H", "symbol": "v_O–H_i(+1)", "charge": 1, "series": ["Core-level shifts of the host's atoms around an interstitial guest next to a vacancy of O in α-quartz SiO₂"], "method": "Every value is calculated by DFT, and not measured, in the plane-wave PAW program VASP 6.6.1. The cell has 144 sites, on a lattice from r²SCAN in our DFT code, with one mean-value k-point, a cutoff of 410 eV and the PAW files H, O and Si_GW. The start is the lowest state of this charge in an earlier search of many sites, shapes and spins, in r²SCAN and HSE06. Its relaxation is in the meta-GGA r²SCAN, as a closed shell. That state's bonds, charges and core levels are used to choose at most three atoms, within 5.5 Å of the defect. On that structure, r²SCAN, the screened hybrid HSE06 and the GGA PBEsol give each one's binding energy as the difference of two total energies (ΔSCF), without and with a whole core hole. Its electron leaves the cell, the valence electrons relax, and the atoms and the other core electrons are held. The hole has no spin, and there is no spin–orbit coupling. Such an energy holds a constant of the PAW file, so only its shift is given, from a reference in the same supercell. Our own code aligns each cell with the perfect one by its far atoms' core levels, and takes out the potential of a charged defect's images, as Kumagai and Oba's point charges (Phys. Rev. B 89, 195205) in the crystal's calculated static permittivity. Bader charges are from critic2, with the smooth valence density summed in the whole density's basins, so they can differ from all-electron ones. The warm-ups start from neutral atoms' density, which in a charged cell draws a harmless warning from VASP's mixer (BRMIX).", "definitions": "A positive shift is to a higher binding energy. It's that between two peaks of one sample, with one Fermi level, in the limit of few defects. A defect that moves the Fermi level also moves all the peaks together, which isn't counted. A charged defect's own potential is counted, with no screening by free carriers or by a nearby defect of the other sign. The initial-state part is from the Kohn–Sham core level in the ground state, and the screening part is the rest, which is negative where the electrons screen the hole better than at the reference. The final state is the one that an SCF with a closed shell reached, and there are no satellites, widths or intensities. Few atoms lie beside a dilute defect, so a shift doesn't show that its peak could be seen. A small v is a vacancy.", "lab_check": "This method missed its lab check, whose mark was a mean miss of 25%. On 36 shifts of a host's atom with one or two known bonds changed, r²SCAN's mean miss was 0.63 eV, or 56% of the measured shifts' mean size (59% in HSE06 and 52% in PBEsol). Of the 34 that were measured at 0.3 eV or more, it gave 33 the right sign and 1 almost no shift, but it gave the smaller shift of Si–H in silicon the wrong sign. All are lines of O, C, Si, Ge or As, so no metal's line was checked, and none was measured at a lone defect in a bulk crystal. They are of the same bond at a surface, at an interface or in a film, where its strain, screening and charge differ. Our shift was too large in 13 of the 14 where our defect was charged (mostly O–H), and too small in 15 of the 22 where it was neutral. On 6 shifts between two forms of a guest, mostly in heavily doped or implanted samples, r²SCAN's mean miss was 2.55 eV (89%), with every sign right. Most of that miss is from two shifts in SiO₂ between forms of opposite charge, which it made about 2.5 times too large.", "known_error": "In our tests in r²SCAN, a cell about twice as large moved 35 shifts at 16 charged defects by a mean 0.02 eV (1.5% of their mean size) and at most 0.08, and 12 shifts at 6 neutral ones by a mean 0.04 eV (6%) and at most 0.15, at a deep defect in silicon. A cutoff of 600 eV with harder PAW files for the light elements moved 20 shifts by a mean 0.01 eV (0.7%). Like atoms' core levels in the perfect cells differ by up to 0.04 eV, and mostly by under 0.01, so a shift of under 0.1 eV means little. Searching 61 defects again, with three times the random moves, found a lower state at 7 of their 183 stable charges (4%).", "notes": ["H has no core level.", "In our tests on a few gas molecules, the frozen core of this PAW file for Si made Si 2p shifts about 10% larger than all-electron ΔSCF's in PySCF with bonds to F or Cl, and about 20% with bonds to O."], "lines": [{"line": "Si 2p", "atom": "Si3", "which": "the Si whose bonds the defect changes most, or one of several such, which is on or near a site of its own, 1.5 Å from the nearest part of the defect", "neighbours_in_r²SCAN": "1 H at 1.47 Å and 3 O at 1.62 Å", "Bader_charge_in_r²SCAN_e": 3.09, "against": "the line of Si in the perfect crystal", "shift_eV": {"r²SCAN": -0.03, "HSE06": -0.04, "PBEsol": 0.01}, "agreement_between_methods": "The three methods agree that it's within 0.1 eV of zero. They span 0.05 eV.", "parts_in_r²SCAN_eV": {"initial_state": 0.05, "screening": -0.08}, "alignment_and_images_included_in_r²SCAN_eV": 0.65, "reference_sites_in_r²SCAN": [{"neighbours": "4 O at 1.61 to 1.62 Å", "Bader_charge_e": 3.23}]}, {"line": "O 1s", "atom": "O7", "which": "the O whose bonds the defect changes most, or one of several such, which is on or near a site of its own, 1.8 Å from the nearest part of the defect", "neighbours_in_r²SCAN": "3 Si at 1.77 to 1.82 Å", "Bader_charge_in_r²SCAN_e": -1.65, "against": "the line of O in the perfect crystal", "shift_eV": {"r²SCAN": 3.0, "HSE06": 3.05, "PBEsol": 2.9}, "agreement_between_methods": "The three methods agree on the sign. They span 0.15 eV, or 5% of their mean size.", "parts_in_r²SCAN_eV": {"initial_state": 3.4, "screening": -0.4}, "alignment_and_images_included_in_r²SCAN_eV": 0.62, "reference_sites_in_r²SCAN": [{"neighbours": "2 Si at 1.61 to 1.62 Å", "Bader_charge_e": -1.62}]}, {"line": "Si 2p", "atom": "Si1", "which": "of the Si at and around the defect, the one with the largest initial-state shift, which is part of the defect itself, on no site of Si's own or sharing one", "neighbours_in_r²SCAN": "4 O at 1.58 to 1.82 Å", "Bader_charge_in_r²SCAN_e": 3.21, "against": "the line of Si in the perfect crystal", "shift_eV": {"r²SCAN": 1.76, "HSE06": 1.8, "PBEsol": 1.71}, "agreement_between_methods": "The three methods agree on the sign. They span 0.09 eV, or 5% of their mean size.", "parts_in_r²SCAN_eV": {"initial_state": 1.85, "screening": -0.09}, "alignment_and_images_included_in_r²SCAN_eV": 0.66, "reference_sites_in_r²SCAN": [{"neighbours": "4 O at 1.61 to 1.62 Å", "Bader_charge_e": 3.23}]}], "structure_in_r²SCAN": {"shape": "One Si lies between the sites, with 4 O at 1.58 to 1.82 Å. One H lies on a 2-fold site of O, with 1 Si at 1.47 Å. A 4-fold site of Si is empty, 1.41 Å from the Si and 1.83 Å from the H. The two empty sites are 1.62 Å apart. Those two atoms are 3.24 Å apart.", "largest_force_eV_per_Å": 0.02, "triplet_above_the_closed_shell_at_this_structure_and_k_point_eV": 6.73, "nearest_and_most_shifted_atoms": {"columns": "atom, x, y and z (Å from the defect's middle), Bader charge (e), and initial-state shift (eV; O 1s and Si 2p) from its own site in the perfect crystal, or for one of the defect's own atoms from its reference", "rows": ["Si1 -1.159 0.796 -1.301 +3.21 +1.85", "H2 0.824 -0.506 0.903 -0.65 –", "Si3 1.185 -1.828 1.425 +3.09 +0.05", "O4 -1.515 1.450 0.095 -1.61 +1.38", "O5 -1.552 -0.737 -1.368 -1.60 +1.27", "O6 0.360 0.983 -1.766 -1.60 +1.37", "O7 -2.081 1.785 -2.520 -1.65 +3.40", "O8 1.225 -2.878 0.189 -1.61 +0.43", "O9 2.639 -1.780 2.129 -1.62 +0.43", "O10 0.121 -2.329 2.538 -1.62 +0.45", "Si11 1.167 2.304 -2.280 +3.23 +0.98", "O12 -4.180 0.802 -1.404 -1.61 +1.17", "Si13 -1.358 -2.061 -2.316 +3.23 +0.82", "Si14 -3.752 2.173 -2.096 +3.22 +1.73", "Si15 -1.389 2.468 1.370 +3.24 +0.93", "Si16 -1.259 2.429 -3.961 +3.21 +1.70", "O17 -4.614 2.495 -3.403 -1.61 +1.26"]}, "primitive_cell_Å": ["4.9192 0.0000 0.0000", "-2.4596 4.2602 0.0000", "0.0000 0.0000 5.4160"], "supercell_matrix": [[-2, 1, 0], [-2, -3, 0], [2, 1, 2]], "nearest_image_Å": 13}, "run_times": ["r²SCAN relaxation in VASP, with core levels and a triplet's single point (144 atoms): 644 s on 16 vCPUs (AMD EPYC).", "r²SCAN relaxation of the perfect cell in VASP, with core levels and Bader charges (144 atoms): 271 s on 16 vCPUs (Intel Xeon).", "r²SCAN single point in VASP, and its Bader charges in critic2, 2 runs (144 atoms): 191 to 193 s each on 16 vCPUs (AMD EPYC).", "r²SCAN single points without a core hole and with each, in VASP, from a semilocal warm-up, 3 runs (144 atoms): 248 to 1,081 s each on 16 vCPUs (AMD EPYC, Intel Xeon).", "HSE06 single point without a core hole, in VASP, from a semilocal warm-up, 2 runs (144 atoms): 608 to 749 s each on 16 vCPUs (AMD EPYC).", "HSE06 single point with a core hole, in VASP, from a semilocal warm-up, 5 runs (144 atoms): 949 to 1,044 s each on 16 vCPUs (AMD EPYC).", "PBEsol single points without a core hole and with each, in VASP, from a semilocal warm-up, 3 runs (144 atoms): 152 to 262 s each on 16 vCPUs (AMD EPYC).", "PBEsol single point without a core hole, in VASP, from a semilocal warm-up (144 atoms): 74 s on 16 vCPUs (Intel Xeon)."]}